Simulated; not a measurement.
{"material": "amorphous SiO₂/largely crystalline HfO₂ with an oxide layer of 75% Tb and 25% P", "family": "dipole layers between amorphous silica and largely crystalline hafnia", "design": {"dopant": "Tb", "codopant": "P", "share": 25}, "added_cations_1e14_per_cm2": {"P": 1.81, "Tb": 5.44}, "method": "Learned potentials made this structure. NEP89 quenched the two films, and PET-MAD relaxed them, and then, with every mass set to 25 u, melted the middle of the stack at 5000 K, held it at 3200 K for 4.5 ps, cooled it to 1400 K in 9 ps and then to 100 K, and relaxed it. r²SCAN in our DFT code at 500 eV (PAW, Γ point, dipole correction) then relaxed it for up to 12 steps, towards 0.12 eV/Å. Atoms tagged 0 stayed where the potentials put them, and those tagged 2 moved as one body. The undoped stacks' and crystalline oxides' values were calculated beforehand in our DFT code, with the same PAW files. A threshold shift is the vacuum step of a blank, which is the same stack with a layer of HfO₂, less this stack's. The learned potential is poor for open 4f shells, so it melted Y in place of Tb, and only the DFT relaxation tells the two apart. There Tb is trivalent, with its 4f electrons held in the core, so their levels are left out of the gap. In trials with P alone, no chain of bonds joined the silica to the hafnia in 3 of 16 cells. The shift of such a cell is that of two separate faces with the oxide between them, and not of a bonded gate stack.", "check_against_measurements": "This method missed its check: for six elements, differences between mean shifts were 0.32 V off, where 0.25 was allowed and predicting no change gives 0.44. That supports a large change's direction, and not its size. The other quantities are unchecked. No measured shift was compared for P. No measured shift was compared for Tb.", "limits": "There is no silicon channel, gate metal or fixed charge, and the layer was put at the interface by hand. The potentials have no explicit long-range electrostatics. PET-MAD's energies favour large dipoles more than r²SCAN's do, so it probably exaggerates differences between layers. The slab's free faces can set its gap. The melt's height is fixed by an assumed volume for each oxide, which the added thickness mostly repeats.", "note": "This is one small glass. Its step scatters from glass to glass by 0.6 to 1.2 V, depending on the layer, so only the mean of many is a prediction. A state's shares are as our DFT code divides it among the atoms, and another division would give other shares.", "caution": "Some of these results are doubtful; see the notes after them.", "zero_of_the_shifts": "The blank only adds HfO₂ to HfO₂, which should shift nothing, yet its vacuum step lies 0.26 ± 0.05 V from that of the stack with no layer, for an unknown cause. So the zero of these shifts is unsure by about that much, and those from the blank were mostly more negative than the measured ones.", "threshold_shift_of_all_cells_V": {"mean": -0.314, "standard_error": 0.079, "cells": 126, "mean_from_the_stack_with_no_layer": -0.048}, "r2SCAN": {"vacuum_step_hafnia_less_silica_eV": -1.02, "slab_gap_eV": 4.529, "highest_filled_state_shares": {"O": 0.95, "Si": 0.0, "Hf": 0.05, "Tb": 0.0, "P": 0.0}, "lowest_empty_state_shares": {"O": 0.41, "Si": 0.0, "Hf": 0.57, "Tb": 0.01, "P": 0.0}, "threshold_shift_V": -0.573, "largest_force_left_eV_per_angstrom": 0.499, "dopants": {"P": {"effective_coordination_number": 3.98, "oxygen_bond_angstrom": 1.547, "share_of_its_oxygens_on_Si": 0.0, "share_of_its_oxygens_on_Hf": 0.38}, "Tb": {"effective_coordination_number": 4.54, "oxygen_bond_angstrom": 2.244, "share_of_its_oxygens_on_Si": 0.54, "share_of_its_oxygens_on_Hf": 0.29}}, "Si_O_Si_bridges": 42, "oxygens_on_one_Si": 12, "O_O_bonds": 0}, "structure_from_the_learned_potentials": {"cell_angstrom": [10.5, 10.5, 30.0], "elements": "O O O Si O O Si O O Si Si Si O O Si Si O Si O Si O Si Si Si O O Si O Si O O O Si Si O O Si O O Si O O Si O O O O O O O O O O Si O Si Si O O Si O O O O O O O O Si O O O O O O O Hf Hf Hf Hf Hf Hf O Hf O Hf O O O O Hf O Hf O O O Hf O O Hf O O O O O O Hf Hf O O O O Hf Hf O O O O O O O O O O Hf O O O O O Hf Hf Hf Hf O Hf O Hf O O O O O Hf O O O O O Tb Tb O Tb O O Tb P O O Tb Tb P O O O O", "tags": "1001000010000011101111011111001000101000010000101111001100011000011101012112222121111112122211222211221111112121212121112122212122112222121212211111111111111111111111", "positions_angstrom": [[9.818, 8.056, 14.351], [1.394, 6.51, 7.713], [8.62, 4.161, 5.456], [10.043, 7.362, 11.289], [8.257, 10.079, 8.996], [5.277, 7.773, 5.928], [3.845, 8.242, 6.496], [9.301, 0.424, 6.894], [4.847, 8.594, 10.188], [4.896, 7.31, 9.206], [1.675, 0.043, 9.081], [8.517, 4.153, 8.584], [9.757, 8.275, 7.627], [2.667, 0.768, 8.044], [8.232, 9.893, 10.615], [7.399, 2.152, 11.302], [6.556, 1.828, 12.605], [6.628, 7.547, 6.782], [4.714, 6.007, 10.164], [0.673, 8.584, 13.624], [3.974, 2.233, 10.184], [9.118, 6.984, 15.373], [4.367, 3.67, 6.499], [5.443, 8.789, 11.674], [0.777, 10.145, 13.139], [9.058, 6.185, 11.869], [8.092, 4.977, 11.386], [2.486, 3.463, 15.678], [2.022, 5.938, 6.331], [6.277, 7.185, 8.348], [9.321, 8.82, 11.112], [3.202, 4.806, 6.364], [3.911, 0.792, 7.034], [8.727, 9.536, 7.545], [6.532, 2.4, 9.931], [3.847, 7.892, 8.1], [9.669, 4.116, 14.666], [3.892, 2.138, 6.076], [4.679, 3.568, 8.088], [0.535, 7.675, 8.434], [0.061, 2.708, 6.625], [8.512, 3.376, 11.601], [7.195, 4.681, 6.126], [7.486, 8.92, 6.714], [1.434, 8.998, 8.678], [0.747, 5.16, 5.614], [8.992, 5.574, 14.57], [3.81, 9.864, 6.253], [0.084, 6.982, 9.825], [8.573, 0.926, 11.195], [5.595, 7.297, 12.306], [3.23, 1.686, 12.75], [7.202, 4.192, 7.664], [10.064, 4.243, 6.275], [8.197, 7.107, 18.674], [5.142, 5.825, 11.773], [5.148, 2.332, 9.016], [7.341, 6.294, 6.065], [0.371, 0.977, 8.88], [2.774, 1.734, 11.166], [2.248, 0.278, 10.583], [2.702, 7.331, 5.741], [9.688, 4.899, 7.727], [8.979, 2.593, 8.7], [5.714, 4.137, 5.648], [4.015, 5.079, 12.611], [1.457, 2.668, 11.42], [8.184, 5.1, 9.798], [9.943, 1.676, 7.749], [6.565, 4.998, 11.877], [5.21, 1.019, 8.03], [6.872, 9.518, 11.367], [10.052, 0.946, 24.544], [0.386, 3.876, 13.592], [6.554, 2.108, 20.76], [1.302, 3.339, 22.528], [3.055, 4.756, 23.009], [1.302, 2.094, 24.116], [8.308, 7.338, 24.119], [6.651, 5.756, 19.239], [6.554, 4.757, 23.009], [6.412, 0.661, 19.399], [1.69, 1.879, 18.934], [8.324, 3.181, 20.391], [10.024, 7.204, 20.464], [3.039, 0.327, 19.101], [6.614, 7.183, 20.775], [8.314, 8.588, 22.537], [10.142, 3.942, 16.19], [1.304, 5.867, 22.729], [10.055, 10.002, 23.022], [1.306, 8.588, 22.536], [1.188, 3.377, 20.34], [4.491, 1.679, 19.432], [10.058, 8.635, 24.498], [3.054, 8.636, 24.492], [8.303, 2.091, 24.114], [3.052, 3.389, 24.484], [4.842, 9.7, 18.953], [4.891, 3.399, 20.377], [10.053, 3.387, 24.489], [4.803, 0.618, 22.725], [9.982, 9.752, 20.799], [8.128, 9.716, 18.813], [10.162, 1.363, 17.262], [7.678, 7.499, 15.796], [4.865, 8.218, 20.37], [1.142, 2.986, 16.964], [4.805, 5.871, 22.721], [8.174, 1.68, 18.968], [6.551, 3.388, 24.48], [3.013, 4.115, 20.812], [3.052, 10.005, 23.018], [8.307, 8.352, 20.417], [3.058, 6.194, 24.537], [6.631, 4.565, 20.928], [8.306, 0.614, 22.73], [10.085, 4.568, 20.814], [1.298, 9.619, 18.751], [10.097, 2.003, 20.528], [3.053, 0.948, 24.54], [8.336, 4.559, 18.885], [1.301, 0.616, 22.731], [4.801, 3.344, 22.526], [6.553, 10.005, 23.018], [6.582, 9.776, 20.886], [6.555, 6.194, 24.536], [1.26, 6.992, 18.688], [8.309, 3.339, 22.528], [8.306, 5.867, 22.725], [9.862, 0.525, 19.201], [1.392, 8.216, 20.364], [4.802, 2.094, 24.11], [4.806, 7.34, 24.116], [10.054, 6.192, 24.542], [10.055, 4.754, 23.014], [4.911, 9.255, 15.998], [1.305, 7.339, 24.12], [2.929, 9.884, 20.859], [6.556, 8.636, 24.489], [5.441, 7.235, 18.519], [4.804, 8.593, 22.533], [6.551, 0.948, 24.538], [9.994, 5.937, 18.808], [0.074, 9.709, 16.255], [5.272, 4.412, 18.767], [8.608, 2.96, 14.252], [0.842, 4.29, 18.523], [4.772, 1.068, 15.065], [6.701, 8.511, 17.302], [2.607, 3.745, 13.53], [1.956, 8.409, 14.642], [1.356, 8.145, 16.878], [6.045, 0.684, 17.145], [3.144, 7.312, 20.542], [6.963, 1.676, 14.652], [10.068, 0.582, 15.898], [0.774, 7.59, 12.311], [0.52, 1.441, 15.035], [3.098, 10.303, 13.901], [10.353, 1.841, 12.693], [4.77, 0.231, 16.368], [8.653, 0.468, 15.335], [10.12, 6.783, 16.69], [4.533, 9.65, 12.627], [3.369, 0.436, 17.0]]}, "structure_after_r2SCAN": {"cell_angstrom": [10.5, 10.5, 30.0], "elements": "O O O Si O O Si O O Si Si Si O O Si Si O Si O Si O Si Si Si O O Si O Si O O O Si Si O O Si O O Si O O Si O O O O O O O O O O Si O Si Si O O Si O O O O O O O O Si O O O O O O O Hf Hf Hf Hf Hf Hf O Hf O Hf O O O O Hf O Hf O O O Hf O O Hf O O O O O O Hf Hf O O O O Hf Hf O O O O O O O O O O Hf O O O O O Hf Hf Hf Hf O Hf O Hf O O O O O Hf O O O O O Tb Tb O Tb O O Tb P O O Tb Tb P O O O O", "tags": "1001000010000011101111011111001000101000010000101111001100011000011101012112222121111112122211222211221111112121212121112122212122112222121212211111111111111111111111", "positions_angstrom": [[9.764, 8.91, 14.3], [1.394, 6.51, 7.713], [8.62, 4.161, 5.456], [10.067, 7.464, 11.329], [8.257, 10.079, 8.996], [5.277, 7.773, 5.928], [3.845, 8.242, 6.496], [9.301, 0.424, 6.894], [4.872, 8.627, 10.146], [4.896, 7.31, 9.206], [1.675, 0.043, 9.081], [8.517, 4.153, 8.584], [9.757, 8.275, 7.627], [2.667, 0.768, 8.044], [8.216, 9.953, 10.612], [7.39, 2.209, 11.289], [6.547, 2.052, 12.621], [6.628, 7.547, 6.782], [4.705, 6.054, 10.212], [0.654, 9.08, 13.501], [4.003, 2.296, 10.186], [9.113, 7.756, 15.28], [4.367, 3.67, 6.499], [5.428, 8.895, 11.629], [0.861, 10.515, 12.815], [9.099, 6.238, 11.828], [8.116, 5.039, 11.371], [2.346, 4.253, 15.819], [2.022, 5.938, 6.331], [6.277, 7.185, 8.348], [9.292, 8.879, 11.107], [3.202, 4.806, 6.364], [3.911, 0.792, 7.034], [8.727, 9.536, 7.545], [6.539, 2.418, 9.908], [3.847, 7.892, 8.1], [9.611, 4.825, 14.43], [3.892, 2.138, 6.076], [4.679, 3.568, 8.088], [0.535, 7.675, 8.434], [0.061, 2.708, 6.625], [8.528, 3.425, 11.53], [7.195, 4.681, 6.126], [7.486, 8.92, 6.714], [1.434, 8.998, 8.678], [0.747, 5.16, 5.614], [9.313, 6.414, 14.402], [3.81, 9.864, 6.253], [0.155, 7.053, 9.883], [8.546, 0.986, 11.178], [5.605, 7.43, 12.31], [2.804, 2.056, 12.603], [7.202, 4.192, 7.664], [10.064, 4.243, 6.275], [8.127, 8.391, 18.524], [5.183, 5.942, 11.803], [5.148, 2.332, 9.016], [7.341, 6.294, 6.065], [0.371, 0.977, 8.88], [2.629, 1.937, 10.956], [2.292, 0.364, 10.538], [2.702, 7.331, 5.741], [9.688, 4.899, 7.727], [8.979, 2.593, 8.7], [5.714, 4.137, 5.648], [4.112, 5.217, 12.727], [1.285, 2.806, 10.812], [8.178, 5.129, 9.777], [9.943, 1.676, 7.749], [6.593, 5.114, 11.858], [5.21, 1.019, 8.03], [6.847, 9.63, 11.353], [9.868, 2.251, 24.382], [0.331, 4.25, 13.459], [6.332, 3.39, 20.514], [1.118, 4.644, 22.366], [2.871, 6.061, 22.848], [1.118, 3.398, 23.954], [8.124, 8.643, 23.958], [6.489, 7.056, 19.033], [6.37, 6.062, 22.847], [6.221, 1.934, 19.168], [1.345, 2.972, 18.921], [8.1, 4.455, 20.232], [9.86, 8.507, 20.379], [2.868, 1.52, 18.95], [6.471, 8.448, 20.614], [8.13, 9.892, 22.375], [9.932, 4.566, 15.983], [1.12, 7.172, 22.567], [9.871, 11.307, 22.86], [1.122, 9.893, 22.374], [0.98, 4.608, 20.252], [4.218, 2.998, 19.228], [9.874, 9.94, 24.337], [2.87, 9.941, 24.33], [8.119, 3.396, 23.952], [2.868, 4.694, 24.323], [4.653, 11.012, 18.806], [4.679, 4.704, 20.178], [9.869, 4.692, 24.328], [4.619, 1.923, 22.564], [9.788, 11.058, 20.65], [7.92, 11.002, 18.663], [10.142, 2.223, 17.056], [7.633, 8.214, 15.667], [4.771, 9.529, 20.194], [0.926, 4.007, 17.034], [4.621, 7.176, 22.559], [8.035, 2.962, 18.784], [6.367, 4.693, 24.318], [2.809, 5.384, 20.645], [2.868, 11.31, 22.857], [8.151, 9.635, 20.256], [2.874, 7.499, 24.376], [6.436, 5.856, 20.748], [8.122, 1.919, 22.568], [9.917, 5.866, 20.661], [1.204, 10.739, 18.609], [9.852, 3.302, 20.451], [2.869, 2.253, 24.379], [8.145, 5.82, 18.729], [1.117, 1.921, 22.569], [4.617, 4.649, 22.364], [6.369, 11.31, 22.856], [6.389, 11.087, 20.714], [6.371, 7.499, 24.375], [1.124, 8.118, 18.661], [8.125, 4.644, 22.366], [8.122, 7.172, 22.564], [9.708, 1.824, 19.102], [1.27, 9.443, 20.247], [4.618, 3.399, 23.948], [4.622, 8.645, 23.954], [9.87, 7.497, 24.38], [9.871, 6.059, 22.852], [4.895, 10.547, 15.69], [1.121, 8.644, 23.959], [2.737, 11.168, 20.724], [6.372, 9.941, 24.328], [5.472, 8.656, 18.293], [4.62, 9.898, 22.372], [6.367, 2.252, 24.377], [9.837, 7.14, 18.778], [-0.665, 10.391, 16.488], [5.06, 5.759, 18.588], [8.239, 4.068, 14.063], [0.625, 5.439, 18.411], [4.333, 2.303, 14.836], [6.898, 9.716, 16.952], [2.609, 4.059, 13.706], [1.864, 9.068, 14.639], [1.138, 9.21, 16.82], [5.683, 2.092, 16.924], [3.063, 8.604, 20.374], [6.727, 2.734, 14.584], [9.627, 1.283, 15.884], [0.712, 7.827, 12.426], [-0.092, 1.703, 14.661], [3.19, 10.723, 13.779], [10.445, 2.096, 12.361], [4.49, 1.471, 16.15], [8.107, 1.368, 15.658], [10.051, 7.63, 16.649], [4.495, 9.811, 12.513], [3.093, 1.41, 16.821]]}, "notes_on_the_results": {"known_limit": "Where our DFT code holds a lanthanide's 4f shell in the core, it uses pslibrary's PAW files with an added f projector. That projector was set by agreement with VASP, so a repeat in VASP isn't wholly independent. "}, "run_times": ["melt and quench of 2 cells with the learned potential PET-MAD, 64 runs (166 atoms): 2,420 to 5,360 s each on 4 vCPUs (AMD EPYC, Intel Xeon).", "r²SCAN relaxation in our DFT code, 128 runs (166 atoms): 146 to 1,028 s each on 16 vCPUs (AMD EPYC, Intel Xeon).", "HSE06 single point in our DFT code, 4 runs (166 atoms): 544 to 955 s each on 16 vCPUs (AMD EPYC, Intel Xeon)."]}